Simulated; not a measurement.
{"formula": "PbTcO3", "space_group": "Fd-3m", "property": "Raman spectrum", "method": {"name": "harmonic modes at Γ, from force constants by displacements in r²SCAN", "program": "The DFT code, with our own scripts for the modes and their symmetries", "known_error": "In our tests on 8 metals, half of 23 measured Raman lines were met within 2.1%, but three were 13 to 15% off."}, "notes": ["Only a few kinds of bond are examined in naming a mode's motion, so it may also stretch others.", "The lines' areas aren't calculated.", "Scattering by magnons is left out.", "The k-points can move a metal's low modes far: in our tests a denser mesh raised one by half in one metal, and made a large imaginary one real in another.", "The vibrations are calculated without spin–orbit coupling, which can shift them with such heavy atoms.", "The remaining notes are on the crystal's structure and ground state.", "A real form can lie above another if it is made at high pressure or temperature. DFT can also misrank two forms, as r²SCAN puts rutile above anatase, and hcp Co above bcc.", "Without a U, r²SCAN can turn an insulating oxide or halide with moments into a metal.", "r²SCAN can give a metal moments that are too large, or that the real one lacks, and can choose the wrong order."], "caution": "Some of these results are doubtful; see the notes after them.", "structure": {"origin_choice": 2, "cell": {"a": 10.37}, "sites": [["Pb", "16c", 0, 0, 0], ["Tc", "16d", 0.5, 0.5, 0.5], ["O", "48f", 0.4291, 0.125, 0.125]], "relaxed_in": "r²SCAN", "starting_structure": "a calculated one from the Materials Project"}, "values": {"lines_allowed_by_symmetry": 5, "strongest_line_cm-1": null, "strongest_line_percent_of_area": null, "strongest_line_efficiency_1e-9_per_cm_per_sr": null, "total_efficiency_1e-9_per_cm_per_sr": null, "lines": [{"frequency_cm-1": 282, "symmetry": "T2g", "kinetic_energy_and_motion": "O 100%"}, {"frequency_cm-1": 323, "symmetry": "Eg", "kinetic_energy_and_motion": "O 100%"}, {"frequency_cm-1": 404, "symmetry": "T2g", "kinetic_energy_and_motion": "O 100%"}, {"frequency_cm-1": 444, "symmetry": "A1g", "kinetic_energy_and_motion": "O 100%"}, {"frequency_cm-1": 668, "symmetry": "T2g", "kinetic_energy_and_motion": "O 100%; stretches Tc–O"}], "optical_modes_by_where_symmetry_allows_them": {"Raman": "A1g + Eg + 3T2g", "infrared": "6T1u", "neither Raman nor infrared": "3A2u + 3Eu + 2T1g + 4T2u"}}, "ground_state": {"method": "r²SCAN", "program": "dft", "energy_above_hull_meV_per_atom": 35, "magnetic_order": "ferromagnetic"}, "notes_on_the_results": {"notes": ["In r²SCAN the crystal has no gap, so any laser would be in resonance.", "A separate calculation of its harmonic spectrum, by frozen waves, found no imaginary mode at its own wavevectors.", "The remaining notes are on the crystal's structure and ground state.", "Another structure of this formula, one from our own calculations in space group Imma, lies 23 meV per atom below the crystal."]}, "run_times": {"this_property": ["r²SCAN finite-difference Γ-point phonons with their ground state (20 atoms, 7×7×7 k-mesh, spin-polarised): 8.8 min on 16 vCPUs (Intel Xeon)."]}}